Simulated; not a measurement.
{"guest": "Si", "face": "Ta(110)", "about": "Si on the face and between the atoms under it. That bears on whether it gathers at the face of a growing film of Ta, or is buried in it.", "coverage": "1 Si atom in the cell, or 1.6 on each nm²", "method": "Plane-wave PAW DFT in VASP 6.6.1, with its usual datasets at 450 eV. rev-vdW-DF2 made the structures, from the proposals of the learned potential PET-MAD. RPBE, BEEF-vdW and r²SCAN+rVV10 are single points on those, with all lengths scaled to each one's own lattice. The face is an ideal one, in a small cell with no other defect, and energies are electronic unless they say otherwise. The slab is Ta48, 11.6 Å thick with its lowest 16 atoms held, in a cell of 0.62 nm² by 25.2 Å. Its k-mesh is 3×3 for structures and 4×4 shifted for energies, which are extrapolated from a Gaussian smearing of 0.2 eV, and have a dipole correction. The slab's runs have no spin, and each state was tested for a magnet from one start in rev-vdW-DF2. Against rev-vdW-DF2's, lengths are +1.2% in RPBE, +0.7% in BEEF-vdW, +0.1% in r²SCAN+rVV10. A depth is measured from the surface that a ball of radius 4 Å traces as it rolls over the film's nuclei. An atom is on the face where that is negative, shallow down to 2.15 Å, and deep from there to 4.3 Å.", "search": "PET-MAD relaxed 49 starts of the atom, on the face and under it, and found 6 minima that leave the other atoms on their sites. DFT relaxed the lowest few of each zone, and also started in up to three shallow holes where PET-MAD has no minimum. A zone's state is the lowest that ended there. Any structure in which whole planes of the film had slid was set aside, even if lower, since these values are for the unfaulted film. PET-MAD then tried 35 bands between near minima, and 48 pushes of the atom. A top is the highest saddle that DFT converged on the lowest route that was found between two states, and was followed down on both sides. A route may begin at any site on the face whose depth is less than −0.8 Å, since moves along the face are taken to be easier. A lower state or route may exist, and a hop this near the face needn't have the bulk's barrier. Last, as a test, each buried state with a film atom over 0.6 Å off its clean site was shaken at random, by about 0.08 Å an atom, and relaxed again. One such shake can miss an unstable state.", "known_errors": ["Our check against measurements, mostly quoted ones, had only lone atoms in pure metals, with no halogen and only two on a lattice site. It added the interstitials' zero-point energies. For the deepest H's energy against the enthalpy of solution in the bulk, in 14 cases (H), rev-vdW-DF2 was off by a mean 0.11 eV (24% of their mean size), and by 21% in the changes between them, which met our mark. The first figure is 42% in RPBE, 52% in BEEF-vdW and 23% in r²SCAN+rVV10. For the face's state against the deepest, beside the enthalpy of segregation, in 15 cases (C, S, Si and H), rev-vdW-DF2 was off by a mean 0.29 eV (23% of their mean size), and by 56% in the changes between them, which missed our mark. The first figure is 25% in RPBE, 25% in BEEF-vdW and 30% in r²SCAN+rVV10. Those on a lattice site were off by 0.70 eV (50%) and 0.75 eV (79%), against measurements that we had marked beforehand as weak.", "For the barriers against measured ones, most of which are of diffusion in the bulk and were set beside the inner hop's, in 15 cases (C, H, N and O), rev-vdW-DF2 was off by a mean 0.24 eV (18% of their mean size), and by 34% in the changes between them, which missed our mark. The first figure is 17% in RPBE, 19% in BEEF-vdW and 19% in r²SCAN+rVV10.", "In random samples, the differences between a case's states and tops moved by a mean 0.01 eV (1% of their mean size) and at most 0.10 eV, in 174 cases, with two more k-points each way in rev-vdW-DF2. Lone atoms' formation energies then moved by a mean 0.01 eV (1% of their mean size) and at most 0.14 eV, in 171 cases. The Bader charges' grid wasn't tested.", "Our DFT code, a second code with its own datasets, differed on the energies between states and tops by a mean 0.02 eV (1% of their mean size) and at most 0.14 eV, in 122 cases, and in r²SCAN+rVV10 by a mean 0.02 eV (1% of their mean size) and at most 0.15 eV, in 122 cases. It didn't repeat the formation energies.", "On lattice sites, a larger slab moved those differences in rev-vdW-DF2 by a mean 0.11 eV (13% of their mean size) and at most 0.53 eV, in 18 cases, and the formation energies by a mean 0.09 eV (5% of their mean size) and at most 0.59 eV, in 20 cases.", "Between the atoms, a larger slab moved those differences in rev-vdW-DF2 by a mean 0.08 eV (4% of their mean size) and at most 0.37 eV, in 9 cases, and the formation energies by a mean 0.05 eV (4% of their mean size) and at most 0.20 eV, in 9 cases.", "With three times the starts, on the same potential, 1 of 119 states and 1 of 15 tops were new or over 0.05 eV lower."], "states": {"on the face": {"formation_energy_eV": {"from": "solid Si", "rev-vdW-DF2": -0.61, "RPBE": -0.68, "BEEF-vdW": -0.64, "r²SCAN+rVV10": -0.77, "range": "0.16 eV, 24% of their mean size", "signs": "agree"}, "in_rev-vdW-DF2": {"depth_Å": -2.11, "height_over_the_clean_face's_outermost_atoms_Å": 1.65, "nearest_neighbours_Å": {"Ta": [2.48, 2.48, 2.78, 2.78]}, "bader_charge_e": -0.66, "largest_move_of_a_film_atom_Å": 0.19, "strain_energy_of_the_film_without_its_guests_on_the_structures_mesh_eV": 0.26, "wavenumbers_cm-1": "164 296 302", "it_and_its_neighbours_Å": "Si 0.00 0.00 1.65; Ta 1.50 -1.06 -0.02; Ta -1.50 1.06 -0.02; Ta -1.33 -1.88 0.10; Ta 1.33 1.89 0.10"}}, "shallow": "No minimum was found that leaves the other atoms on their sites. DFT's starts there ended 3 with one of the film's atoms moved by over 1.5 Å and 1 deep. The lowest structure at that depth, with one of the film's atoms moved by over 1.5 Å, lies +1.12 eV from the state on the face, in rev-vdW-DF2 on the structures' mesh.", "deep": {"formation_energy_eV": {"from": "solid Si", "rev-vdW-DF2": 2.48, "RPBE": 2.26, "BEEF-vdW": 2.41, "r²SCAN+rVV10": 2.33, "range": "0.22 eV, 9% of their mean size", "signs": "agree"}, "energy_over_that_on_the_face_eV": {"rev-vdW-DF2": 3.09, "RPBE": 2.94, "BEEF-vdW": 3.06, "r²SCAN+rVV10": 3.1, "range": "0.16 eV, 5% of their mean size", "signs": "agree"}, "in_rev-vdW-DF2": {"depth_Å": 3.28, "height_over_the_clean_face's_outermost_atoms_Å": -3.34, "nearest_neighbours_Å": {"Ta": [2.33, 2.34, 2.44, 2.44, 2.48, 2.48]}, "bader_charge_e": -0.99, "largest_move_of_a_film_atom_Å": 0.83, "strain_energy_of_the_film_without_its_guests_on_the_structures_mesh_eV": 3.36, "wavenumbers_cm-1": "391 391 529", "it_and_its_neighbours_Å": "Si 0.00 0.00 -3.34; Ta -0.98 -1.39 -4.94; Ta 0.87 1.23 -1.55; Ta -0.76 1.97 -4.57; Ta 2.11 -0.06 -4.57; Ta -2.09 -0.01 -2.00; Ta 0.69 -1.97 -2.00"}}}, "barriers": {"rates": "By transition-state theory for one atom, at kT/h over the highest in free energy of the top and the two states, with no tunnelling or count of equivalent paths. Only that atom vibrates, harmonically and as in rev-vdW-DF2, with modes under 50 cm⁻¹ raised to that. At a top it has the two modes across its own motion.", "°C": [200, 300, 400], "from the face to the deep state": {"route": "PET-MAD's route has 4 saddles, of which DFT tried the highest 1. DFT tried the tops of 3 routes.", "inward": {"barrier_eV": {"rev-vdW-DF2": 4.28, "RPBE": 4.08, "BEEF-vdW": 4.21, "r²SCAN+rVV10": 4.3, "range": "0.22 eV, 5% of their mean size"}, "rev-vdW-DF2_zero_point_change_to_the_top_eV": 0.01, "rev-vdW-DF2_prefactor_at_300_°C_per_s": "2.4e+12", "log10_rate_constant_per_s": {"rev-vdW-DF2": [-33.3, -25.3, -19.7], "RPBE": [-31.2, -23.6, -18.3], "BEEF-vdW": [-32.6, -24.8, -19.3], "r²SCAN+rVV10": [-33.5, -25.5, -19.9], "range": [2.3, 1.9, 1.6]}}, "outward": {"no_single_barrier_or_rate": "In rev-vdW-DF2 on the structures' mesh, the route passes a minimum 1.38 eV under this state, at a depth of 2.5 Å, from which it has to climb 2.55 eV. That minimum would hold the atom, and the top's height wouldn't give the time that this way takes.", "top_over_this_state_eV": {"rev-vdW-DF2": 1.19, "RPBE": 1.14, "BEEF-vdW": 1.15, "r²SCAN+rVV10": 1.19, "range": "0.05 eV, 4% of their mean size"}}, "top_in_rev-vdW-DF2": {"depth_Å": 2.48, "height_over_the_clean_face's_outermost_atoms_Å": -2.54, "nearest_neighbours_Å": {"Ta": [2.28, 2.3, 2.36, 2.43, 2.43, 2.6]}, "bader_charge_e": -0.87, "largest_move_of_a_film_atom_Å": 0.69, "strain_energy_of_the_film_without_its_guests_on_the_structures_mesh_eV": 3.64, "wavenumbers_cm-1": "402 534", "it_and_its_neighbours_Å": "Si 0.00 0.00 -2.54; Ta 1.81 -1.28 -2.01; Ta -1.84 1.30 -2.08; Ta -0.10 0.07 -4.90; Ta -1.43 -1.92 -2.12; Ta 1.34 1.99 -2.12; Ta -0.04 0.03 0.06"}, "minima_on_its_two_sides_in_rev-vdW-DF2": {"outer": {"is": "deep", "depth_Å": 2.37, "eV_against_the_top_on_the_structures_mesh": -0.01}, "inner": {"is": "with one of the film's atoms moved by over 1.5 Å", "depth_Å": 2.52, "eV_against_the_top_on_the_structures_mesh": -2.55}}}}, "doubts": ["Some of these results are doubtful; see the notes after them."], "notes_on_the_results": {"doubts": ["The deep state isn't the lowest that was found. A structure with one of the film's atoms moved by over 1.5 Å lies 1.38 eV lower, in rev-vdW-DF2 on the structures' mesh, and such structures weren't sought for themselves."]}, "run_times": ["rev-vdW-DF2 single points on a crystal at several volumes in VASP, 2 runs (1 to 2 atoms): 395 to 398 s each on 16 vCPUs (AMD EPYC).", "RPBE single points on a crystal at several volumes in VASP, 2 runs (1 to 2 atoms): 23 to 25 s each on 16 vCPUs (AMD EPYC).", "BEEF-vdW single points on a crystal at several volumes in VASP, 2 runs (1 to 2 atoms): 386 to 395 s each on 16 vCPUs (AMD EPYC).", "r²SCAN+rVV10 single points on a crystal at several volumes in VASP, 2 runs (1 to 2 atoms): 97 to 367 s each on 16 vCPUs (AMD EPYC).", "a search with the learned potential PET-MAD, 5 runs (48 to 49 atoms): 22 to 1,714 s each on 16 vCPUs (AMD EPYC, Intel Xeon).", "rev-vdW-DF2 relaxation of a slab in VASP, with the learned potential PET-MAD choosing the steps, 11 runs (48 to 49 atoms): 374 to 3,672 s each on 16 vCPUs (AMD EPYC, Intel Xeon).", "rev-vdW-DF2 single point on a slab in VASP, with Bader's charges by critic2, 4 runs (48 to 49 atoms): 451 to 560 s each on 16 vCPUs (AMD EPYC, Intel Xeon).", "RPBE, BEEF-vdW and r²SCAN+rVV10 single points on a slab in VASP, 4 runs (48 to 49 atoms): 1,469 to 3,193 s each on 16 vCPUs (AMD EPYC, Intel Xeon).", "rev-vdW-DF2 test for spin in VASP (48 atoms): 1,242 s on 16 vCPUs (AMD EPYC).", "rev-vdW-DF2 test for spin, force constants of a guest, and single point without it in VASP, 3 runs (49 atoms): 2,319 to 3,426 s each on 16 vCPUs (AMD EPYC).", "rev-vdW-DF2 search for a saddle in VASP, with the learned potential PET-MAD choosing the steps, 3 runs (49 atoms): 968 to 1,730 s each on 16 vCPUs (AMD EPYC, Intel Xeon).", "rev-vdW-DF2 relaxations from a saddle's two sides in VASP, with the learned potential PET-MAD choosing the steps (49 atoms): 3,148 s on 16 vCPUs (AMD EPYC)."]}